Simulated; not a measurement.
{"formula": "Li3Y3TiTe8", "space_group": "R-3m", "property": "orbital make-up of the electronic states", "method": {"name": "r²SCAN+rVV10, with Löwdin's projections of the states", "program": "our DFT code", "known_error": "In our tests on 61 crystals, our DFT code and VASP agreed within 0.05 eV on a centre and 1 point on a share nine times in ten, but another choice of orbitals often changes a share by 10 to 60% of itself, and typically moves a centre by 0.1 eV, or by 0.3 for an early metal's d and 0.7 for a metal's p."}, "notes": ["Our DFT code projects the states on free atoms' orbitals, made orthogonal by Löwdin's method, and our own script averages over energy, so counts and shares are approximate.", "A shell's centre is the mean energy of the middle 80% of its filled states, over all its element's atoms, and its marks are the means around their 10% and 90% points. Its count includes its share of the bonds, so a formally empty shell has one too.", "Energies are from the valence-band top, and states are counted down to −17 eV. A shell may have gaps between its marks, so its centre is a mean and needn't be a level. Weight in a distant band can pull a mark far out, and the centre too.", "The shares of the highest filled and the lowest empty state are means over any states that are degenerate with them. Those within 0.3 eV can differ, since a flatter band nearby can outweigh that state.", "The rest of the states lies in shells that aren't named, such as most elements' outer s, or in no orbital, as between the atoms. Most metals' empty p shells aren't projected on, so their neighbours' counts and shares take in part of that weight.", "The d shell of Y is wide enough to take in part of the neighbours' states, so its weight in the filled states can be too high.", "These states are calculated without spin–orbit coupling, which would split Te 5p, and could mix or swap the make-up of the band edges.", "The remaining notes are on the crystal's structure and ground state.", "The ground state's two gaps alone don't show whether spin–orbit coupling has inverted the bands.", "With spin–orbit coupling a gap in r²SCAN+rVV10 is usually too narrow, unless the bands are inverted, so it needn't be nearer the real one than the gap without."], "caution": "The crystal's structure or ground state is in some doubt; see the notes after the results.", "values": {"filled_shells": {"Y 4d": {"electrons_per_atom": 1.9, "centre_eV": null, "lower_mark_eV": null, "upper_mark_eV": -1.2}, "Ti 3d": {"electrons_per_atom": 2.6, "centre_eV": -2.28, "lower_mark_eV": -4.9, "upper_mark_eV": -1.4}, "Te 5s": {"electrons_per_atom": 1.7, "centre_eV": -10.64, "lower_mark_eV": -11.1, "upper_mark_eV": -9.4}, "Te 5p": {"electrons_per_atom": 4.7, "centre_eV": -2.22, "lower_mark_eV": -3.6, "upper_mark_eV": -0.9}}, "shares_within_0.3_eV_of_the_valence_band_top_percent": {"Te 5p": 93, "Y 4d": 3, "Ti 3d": 2, "the rest": 2}, "shares_within_0.3_eV_of_the_conduction_band_bottom_percent": {"Ti 3d": 79, "Te 5p": 11, "Y 4d": 6, "the rest": 4}, "shares_of_the_highest_filled_state_percent": {"Te 5p": 98, "the rest": 2}, "shares_of_the_lowest_empty_state_percent": {"Ti 3d": 66, "Y 4d": 19, "Te 5p": 10, "Te 5s": 1, "the rest": 4}}, "structure": {"cell": {"a": 8.497, "c": 20.983}, "sites": [["Li", "9d", 0.5, 0, 0.5], ["Y", "9e", 0.5, 0, 0], ["Ti", "3a", 0, 0, 0], ["Te", "6c", 0, 0, 0.2469], ["Te", "18h", 0.1554, 0.8446, 0.081]], "relaxed_in": "r²SCAN+rVV10", "starting_structure": "a calculated one from the Alexandria database"}, "ground_state": {"method": "r²SCAN+rVV10", "program": "our DFT code", "energy_above_hull_meV_per_atom": 44, "magnetic_order": "none"}, "notes_on_the_results": {"notes": ["Part of Y 4d lies far down, among the s bands, which pull its lower mark down to −9.2 eV, and can pull its centre too, which comes out at −2.87 eV, so neither is given as a value.", "The remaining notes are on the crystal's structure and ground state.", "In r²SCAN+rVV10, a gap as narrow as this crystal's is often half the real one, or less."]}, "run_times": {"this_property": ["Our DFT code, r²SCAN+rVV10 single point with density of states (15 atoms, 5×5×5 k-mesh, 8×8×8 k-mesh for the density of states): 50 s on 16 vCPUs (Intel Xeon)."]}}